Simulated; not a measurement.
{"formula": "ZrFe2", "space_group": "Fd-3m", "property": "relaxed structure and ground state", "method": {"name": "r²SCAN", "program": "VASP 6.6.1", "in_general": "The crystal is relaxed with density functional theory in VASP, a plane-wave PAW code, using r²SCAN, a meta-GGA functional, with spin. DFT starts from a learned potential's guess (PET-MAD or PET-OMat) where that lies near the starting structure, and from the starting structure too where the guess goes far. A few collinear magnetic orders are tried wherever a moment survives, and the relaxation keeps the starting symmetry unless such an order lowers it. All this is at 0 K, for perfectly ordered crystals, without zero-point energy, spin–orbit coupling, a Hubbard U or long-range dispersion forces. VASP gives the energies, forces and stresses, and our own optimiser moves the atoms and the cell, with the stress corrected for the finite cutoff.", "caveats": ["In our tests r²SCAN made most magnetic metals' net moments too large, a few by over half. A weak moment can be several times too large, and even a large one may not be real.", "r²SCAN puts the magnetic metals Cr, Fe and Co too low in energy beside many of their compounds, so one that has been made can seem unstable, most of all where that element is among its competing phases. In our tests, the formation energies of CoSb, Co₂P, Zr₂Co, HfCo₂, FeGe, FeSi and Cr₃Si lay about 0.1 to 0.2 eV per atom above measured ones, but those of Pt's alloys with Cr or Fe (CrPt₃, FePt, FePt₃ and Fe₃Pt) lay about as far below."]}, "notes": ["r²SCAN puts the magnetic metals Cr, Fe and Co too low in energy beside many of their compounds, so one that has been made can seem unstable, most of all where that element is among its competing phases. In our tests, the formation energies of CoSb, Co₂P, Zr₂Co, HfCo₂, FeGe, FeSi and Cr₃Si lay about 0.1 to 0.2 eV per atom above measured ones, but those of Pt's alloys with Cr or Fe (CrPt₃, FePt, FePt₃ and Fe₃Pt) lay about as far below.", "In our tests r²SCAN made most magnetic metals' net moments too large, a few by over half. A weak moment can be several times too large, and even a large one may not be real."], "structure": {"origin_choice": 2, "cell": {"a": 7.099}, "sites": [["Zr", "8a", 0.125, 0.125, 0.125], ["Fe", "16d", 0.5, 0.5, 0.5]], "relaxed_in": "r²SCAN", "starting_structure": "a measured one from the Crystallography Open Database", "before_relaxation": {"space_group": "Fd-3m", "origin_choice": 2, "cell": {"a": 7.087}, "sites": [["Zr", "8a", 0.125, 0.125, 0.125], ["Fe", "16d", 0.5, 0.5, 0.5]]}}, "values": {"volume_Å3_per_atom": 14.91, "density_g_per_cm3": 7.54, "formation_energy_eV_per_atom": -0.202, "cohesive_energy_eV_per_atom": 5.2, "band_gap_eV": 0.0, "magnetic_order": "ferrimagnetic", "net_spin_moment_μB_per_formula_unit": 3.57, "largest_atomic_spin_moment_μB": 2.52}, "measured": ["Measured at an unlisted temperature: a = 7.087 Å (Brückner et al., Physica Status Solidi 23, 475, 1967; COD 1523305). The relaxed volume is 0.5% larger."], "notes_on_the_results": {"notes": ["Relaxed ZrFe₂: space group Fd-3m, 6 atoms in the primitive cell, 14.91 Å³ per atom, 7.54 g/cm³", "Neighbours: Zr has 12 Fe at 2.94 Å and 4 Zr at 3.07 Å. Fe has 6 Fe at 2.51 Å and 6 Zr at 2.94 Å [icosahedron].", "Formation energy: −0.202 eV per atom, from ω-Zr (space group P6/mmm, lower in r²SCAN than its usual form) and ferromagnetic bcc Fe (space group Im-3m).", "Magnetism: ferrimagnetic, with a net moment of 3.57 μB per formula unit (μ₀M = 0.930 T). The moments within atomic spheres, whose radii are about 0.4 of each atom's shortest bond and so grow with it, are Zr −0.72, Fe 2.52 μB.", "This is the lowest state found from seven collinear starts. On the structure relaxed from parallel spins, rougher runs with fewer k-points give the states these energies in meV per Fe, by the share of Fe–Fe pairs that are opposed: parallel on Fe with Zr opposed, 0; 1/4 at 2.51 Å and half at 4.35 Å, +156; 1/3 at 2.51 Å and 2/3 at 4.35 Å, +245; 2/3 at 2.51 Å and 1/3 at 4.35 Å, +394. With each relaxed and with the full k-points, the best other state whose large spins aren't parallel lies 152 meV per Fe higher. The list leaves out further states, from +396 up.", "Band gap (r²SCAN): none, so it is a metal. The density of states at the Fermi level, averaged over about 0.1 eV, is 0.60 per eV per atom. Its spin polarisation is 10%, in favour of the majority spin."]}, "run_times": {"this_calculation": ["VASP, r²SCAN single point, 10 runs: from 75 s (6 atoms, 4×4×4 k-mesh, spin-polarised, light settings) to 83 min (12 atoms, 216 k-points, spin-polarised, light settings) on 4 vCPUs, summing to 2.4 h.", "VASP, r²SCAN single point, 2 runs (12 atoms, 256 k-points, spin-polarised): 28 min (light settings) and 1.7 h on 16 vCPUs (AMD EPYC).", "The learned potential PET-OMat, finite-difference Hessian to precondition DFT's relaxation, 4 runs: from 7 s (6 atoms) to 8 s (12 atoms) on 4 vCPUs, summing to 29 s.", "VASP, r²SCAN relaxation (6 atoms, 6×6×6 k-mesh, spin-polarised, 3 steps): 10 min on 4 vCPUs (Intel Xeon).", "VASP, r²SCAN relaxation, 3 runs (12 atoms, 108 k-points, spin-polarised): from 49 min (3 steps) to 2.0 h (6 steps) on 16 vCPUs, summing to 3.9 h.", "VASP, r²SCAN single point with band energies (6 atoms, 8×8×8 k-mesh, bands at 68 k-points, spin-polarised): 4.8 min on 16 vCPUs (AMD EPYC).", "Together these used 109 vCPU-hours."]}}